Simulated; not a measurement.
{"formula": "Cu2MnCr3Se8", "space_group": "R-3m", "property": "band gap", "method": {"name": "HSE06, without phonons or spin–orbit coupling", "program": "dft", "known_error": "In our tests HSE06 left no gap in two magnets that are measured to have one of about 1 eV or more."}, "notes": ["The calculation keeps the crystal's symmetry, so it could miss a gap that needs orbitals or charges to order, or atoms to pair.", "The remaining notes are on the crystal's structure and ground state.", "Without a U, r²SCAN can turn an insulating sulfide or selenide with moments into a metal, as r²SCAN did GaV₄S₈ in our tests, though most such metals had no gap in HSE06 either.", "r²SCAN can give a metal moments that are too large, or that the real one lacks, and can choose the wrong order."], "values": {"band_gap_eV": 0.0}, "structure": {"cell": {"a": 7.331, "c": 18.055}, "sites": [["Cu", "6c", 0, 0, 0.3733], ["Mn", "3a", 0, 0, 0], ["Cr", "9d", 0.5, 0, 0.5], ["Se", "6c", 0, 0, 0.2421], ["Se", "18h", 0.1571, 0.8429, 0.0857]], "relaxed_in": "r²SCAN", "starting_structure": "a guess, made by putting other elements into another crystal's structure, and relaxing or resizing it with learned potentials"}, "ground_state": {"method": "r²SCAN", "program": "dft", "energy_above_hull_meV_per_atom": 0, "band_gap_eV": 0.0, "magnetic_order": "ferromagnetic"}, "notes_on_the_results": {"notes": ["It isn't counted as a half-metal in HSE06: the minority spin has a gap of 1.44 eV, but the Fermi level lies at or beyond its lower edge."]}, "run_times": {"this_property": ["HSE06 single point with band energies (14 atoms, 4×4×4 k-mesh, bands at 2 k-points, spin-polarised): 6.0 min on 16 vCPUs (AMD EPYC).", "HSE06 single point with band energies (14 atoms, 4×4×4 k-mesh, bands at 2 k-points, spin-polarised): 3.0 min on 32 vCPUs (AMD EPYC).", "PBEsol+U single point, 6 runs (14 atoms, 2×2×2 k-mesh, spin-polarised): 10 to 15 s each on 4 vCPUs (AMD EPYC), summing to 78 s.", "PBEsol+U search for the lowest filling of the orbitals (14 atoms, 2×2×2 k-mesh, spin-polarised, light settings): 11 s on 4 vCPUs (AMD EPYC).", "Together these used 3.3 vCPU-hours."]}}